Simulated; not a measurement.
{"step": "MoH2Cp2* → MoH2(Cp)* + (Cp)*", "abbreviations": {"Cp": "cyclopentadienyl, C5H5"}, "face": "Mo₅Si₃(110)", "about": "Part of a network of reactions for the thermal atomic layer deposition of Mo5Si3 on itself. The slab was cut from the crystal at rev-vdW-DF2's lattice (a = 9.661, c = 4.905 Å), and is 6.8 Å thick, with its lowest 39% of atoms held and Si outermost. In rev-vdW-DF2 it had the lowest surface energy of 18 endings of 3 low-index faces that aren't polar, each in its smallest cell, at chemical potentials midway between those of the film's equilibria with its two neighbouring solids. In rev-vdW-DF2's tests of this slab with Cl, CO and an adatom, a finer k-mesh than the energies' moved an energy of adsorption by up to 0.01 eV (0.7%), a wider cell (where the site was the same) by 0.010 eV (0.5%), and more held layers by 0.11 eV (5.8%), where the percentages are of those energies' mean size.", "method": "Plane-wave PAW DFT in our DFT code. rev-vdW-DF2 made the structures and vibrations, from starts that learned potentials proposed, and r²SCAN+rVV10, optB88-vdW and RPBE are single points on those structures. optB88-vdW is close kin to rev-vdW-DF2, so their agreement shows little, and RPBE has no dispersion, so it binds large fragments too weakly. A star marks what is adsorbed. Each fragment is alone in its cell on a clean face, where a film that grows is crowded and rough. Energies are electronic, with no zero-point energy unless they say so. The slab is Mo50Si40, with its lowest 35 atoms held, in a cell of 1.68 nm² by 25 Å, with a dipole correction. Its k-mesh is 2×2 shifted for structures and 3×3 shifted for energies, which are extrapolated from a Gaussian smearing of 0.2 eV. Each energy had a search for lower electronic states. rev-vdW-DF2's also tested for a magnet, and the other methods have spin only where it found one. Wavenumbers are with the slab held still, so by the reduced mass the stretch of a bond to one of its atoms is too low, by up to about half where that atom is much the lighter. Reactants and products are each at their lowest found, and apart, from runs that aren't among those timed here. For a metal complex that any cycle doses, a whole silane, H2, O2, O3 and N2O, that is only among the forms in which it lands from the gas. Free molecules and solids were relaxed in rev-vdW-DF2 too, in cells and meshes of their own, and each method has one cutoff for them and the slab. Atoms count as bonded within 1.22 times the sum of their covalent radii plus 0.1 Å, and hollows of different stacking aren't told apart.", "search": "The learned potential PET-MAD began 32 scans, and refined the lowest, which it also tried at 24 other places. Another learned potential climbed from 32 copies of the lowest tops. DFT tried 3 of the lowest paths, and a lower one may exist. Moves between sites and conformers are taken to be faster than the step. One calculator jumped between all these structures, which is the likely cause of any warning on its trajectory's energy.", "known_errors": ["Against 15 barriers of small molecules on Ru, Rh, Ir and NiAl, derived from measurements (three are those of functionals that match molecular beams, one of them RPBE), the mean absolute error was 0.41 eV (46% of the mean size) in rev-vdW-DF2, 0.50 (55%) in r²SCAN+rVV10, 0.35 (39%) in optB88-vdW and 0.16 (18%) in RPBE. On average rev-vdW-DF2 put the 7 from the gas 0.56 eV (77%) too low, the 5 splittings on the surface 0.29 eV (31%) too low and the 3 recombinations 0.28 eV (22%) too high. In rev-vdW-DF2, 29 differences between them of over 0.2 eV (0.87 on average) were 58% off, and 86% had the right sign. So rev-vdW-DF2 missed our pass mark (0.2 eV and 25%, with differences under 50% off and 85% right in sign). RPBE met it. Trends between faces are barely tested. No measured case had a halogen, a precursor or a large ligand, or was on Mo or a silicide.", "In all 26 whole reactions that were checked against tabulated enthalpies (of metal halides, carbonyls and RuO₄), all four methods put the way from the gaseous precursor to the film too far uphill, by a mean 1.6 to 1.9 eV a molecule (47% to 57% of the mean size). Their spread doesn't show this error, and how it's shared among the steps is unknown.", "A random 162 steps were searched again on PET-MAD alone, about three times as hard and from another seed. In rev-vdW-DF2 its top was over 0.1 eV lower (about 14% of a typical barrier) in 24, and that much higher in 11. Only 10 of the lower ones were converged saddles that lead to the products, and those were at most 0.5 eV lower.", "As a test of the program alone, VASP made r²SCAN+rVV10 single points on the same structures for 1099 steps of smaller fragments without spin. Its barriers differed from our DFT code's by a mean 0.004 eV (0.6% of their mean size), and by at most 0.03."], "outcome": "The top is a saddle that was converged on DFT's forces, with a negative curvature along its mode. DFT relaxations from its two sides gave the structures before and after it. Those could stop at 0.05 eV/Å, so either may be a shelf and no true minimum. It's the highest point of a path of several stages, not all of which DFT followed. The reactants are still whole on both sides of this saddle, so it only changes how they're bound. This stage only stretches the bond past its limit, and the step then ends over a later saddle, 0.01 eV lower in rev-vdW-DF2.", "top_above_the_reactants_eV": {"rev-vdW-DF2": 0.31, "r²SCAN+rVV10": 0.36, "optB88-vdW": 0.3, "RPBE": 0.28, "range": "0.08 eV, 26% of their mean size (0.06 eV without RPBE)"}, "top_above_the_free_molecule_eV": {"rev-vdW-DF2": -1.27, "r²SCAN+rVV10": -1.34, "optB88-vdW": -1.34, "RPBE": 0.38, "range": "1.72 eV, 159% of their mean size (0.07 eV without RPBE)", "signs": "differ, but only by RPBE's"}, "reaction_energy_eV": {"rev-vdW-DF2": -1.49, "r²SCAN+rVV10": -1.53, "optB88-vdW": -1.34, "RPBE": -1.46, "range": "0.19 eV, 13% of their mean size (0.19 eV without RPBE)", "signs": "agree"}, "rates": {"about": "By transition-state theory, at kT/h over the highest in free energy of the top and the two sides, with no tunnelling, diffusion or count of equivalent paths. Where two fragments meet, a constant is per site, and is to be multiplied by both coverages. The adsorbate's atoms vibrate harmonically on a rigid slab, with imaginary modes and those under 50 cm⁻¹ raised to that, which understates the entropy of what is loosely bound.", "°C": [200, 300, 400], "forward": {"rev-vdW-DF2_zero_point_change_to_the_top_eV": -0.11, "rev-vdW-DF2_prefactor_over_the_top_at_300_°C_per_s": "1.1e+13", "log10_rate_constant_per_s": {"rev-vdW-DF2": [10.8, 11.2, 11.6], "r²SCAN+rVV10": [10.2, 10.8, 11.2], "optB88-vdW": [10.9, 11.3, 11.6], "RPBE": [11.1, 11.5, 11.8], "range": [0.9, 0.7, 0.6], "range_without_RPBE": [0.7, 0.5, 0.4]}}, "backward": {"rev-vdW-DF2_zero_point_change_to_the_top_eV": -0.02, "rev-vdW-DF2_prefactor_over_the_top_at_300_°C_per_s": "3.1e+13", "log10_rate_constant_per_s": {"rev-vdW-DF2": [-5.5, -2.1, 0.3], "r²SCAN+rVV10": [-6.6, -3.0, -0.5], "optB88-vdW": [-3.8, -0.7, 1.4], "RPBE": [-4.8, -1.6, 0.7], "range": [2.8, 2.3, 1.9], "range_without_RPBE": [2.8, 2.3, 1.9]}}, "from_the_gas": {"about": "Of an ideal gas that is trapped at every collision, and then either leaves or takes this step, on 15 sites a nm².", "collisions_per_site_and_s_at_10_Pa": [5300.0, 4900.0, 4500.0], "log10_chance_per_collision": {"rev-vdW-DF2": [0.0, 0.0, 0.0], "r²SCAN+rVV10": [0.0, 0.0, 0.0], "optB88-vdW": [0.0, 0.0, 0.0], "RPBE": [-8.5, -7.7, -7.2], "range": [8.5, 7.7, 7.2], "range_without_RPBE": [0.0, 0.0, 0.0]}}}, "in_rev-vdW-DF2": {"apart": {"MoH2Cp2*": "H to 1 Mo (×2)", "MoH2(Cp)*": "Mo to 3 Mo and 3 Si; H to 1 Mo (×2)", "(Cp)*": "C to 1 Si (×2); C to 1 Mo"}, "along_the_path": {"before": {"eV_against_the_top_on_the_structures_mesh": -0.06, "parting_Mo1–C10_Å": 2.48, "bonded": "Mo to 1 Mo and 2 Si; C to 1 Mo; H to 1 Mo"}, "top": {"eV_against_the_top_on_the_structures_mesh": 0.0, "parting_Mo1–C10_Å": 2.66, "bonded": "Mo to 1 Mo and 2 Si; C to 1 Mo; H to 1 Mo"}, "after": {"eV_against_the_top_on_the_structures_mesh": -0.02, "parting_Mo1–C10_Å": 2.81, "bonded": "Mo to 1 Mo and 2 Si; C to 2 Mo; H to 1 Mo (×2)"}}, "at_the_top": {"bonds_to_the_slab_Å": {"Mo1–Si(s)": [2.48, 2.5], "Mo1–Mo(s)": [3.12], "C6–Mo(s)": [2.44], "H23–Mo(s)": [1.98]}, "own_bonds_Å": {"C2–C4": 1.38, "C4–C6": 1.47, "C6–C8": 1.44, "Mo1–C10": 2.66, "C2–C10": 1.44, "C8–C10": 1.41, "Mo1–C12": 2.37, "Mo1–C14": 2.36, "C12–C14": 1.42, "Mo1–C16": 2.31, "C14–C16": 1.43, "Mo1–C18": 2.28, "C16–C18": 1.44, "Mo1–C20": 2.31, "C12–C20": 1.43, "C18–C20": 1.43, "Mo1–H22": 1.72, "Mo1–H23": 1.77}, "bader_charge_e": -0.29, "bader_charges_e": {"Mo1": 0.95, "C2": -0.03, "C4": -0.07, "C6": -0.23, "C8": -0.06, "C10": -0.15, "C12": -0.1, "C14": -0.13, "C16": -0.15, "C18": -0.14, "C20": -0.11}, "work_function_eV": {"clean": 4.94, "with_it": 4.2}, "d_band_centre_of_the_bonded_atoms_when_clean_eV": -0.32, "largest_move_of_a_slab_atom_Å": 0.15, "wavenumbers_cm-1": "39 55 59 72 81 115 135 139 160 174 180 214 332 342 360 518 563 570 586 589 596 625 711 731 763 779 806 810 813 820 825 831 865 876 883 905 954 964 988 994 1012 1030 1042 1051 1051 1087 1102 1201 1241 1276 1335 1346 1355 1384 1403 1412 1443 1479 1764 2790 3024 3101 3107 3116 3124 3129 3130 3151 3161", "structure_Å": "Mo1 0.00 0.00 1.95; C2 1.27 3.19 2.89; H3 2.08 2.80 3.51; C4 1.33 4.32 2.10; H5 2.16 5.02 2.04; C6 0.06 4.46 1.37; H7 -0.41 5.47 1.30; C8 -0.75 3.36 1.82; H9 -1.81 3.21 1.58; C10 -0.01 2.56 2.70; H11 -0.49 1.84 3.38; C12 0.66 -1.20 3.88; H13 1.65 -1.10 4.32; C14 -0.49 -0.43 4.22; H15 -0.52 0.35 4.98; C16 -1.59 -0.85 3.41; H17 -2.61 -0.48 3.46; C18 -1.11 -1.90 2.56; H19 -1.70 -2.49 1.85; C20 0.28 -2.11 2.85; H21 0.93 -2.85 2.39; H22 1.65 0.49 2.01; H23 1.02 -1.04 0.94; Mo(s) 0.46 -1.02 -0.96; Si(s) -1.66 0.27 0.11; Si(s) 0.55 1.42 0.00; Mo(s) 0.58 3.82 -0.93"}}, "notes": ["MoH2Cp2* is taken as it lands from the gas, with no full bond from its Mo to the slab. A form with one may be much lower, and may be the one in which it lands on another face.", "Whatever has over nine atoms other than H is in a wider cell than the rest. Each energy is taken against its own cell's clean slab.", "In RPBE the reactant lies above the free molecule at this structure, so that method's rates here mean little."], "doubts": ["Some of these results are doubtful; see the notes after them."], "notes_on_the_results": {"doubts": ["On a rigid slab the saddle has no imaginary mode, so its lowest one is left out of the rates."]}, "run_times": ["a search for a fragment's poses with the learned potential PET-MAD (113 atoms): 1,590 s on 16 vCPUs (AMD EPYC).", "a search for a step's saddles with the learned potential PET-MAD (113 atoms): 2,463 s on 16 vCPUs (AMD EPYC).", "rev-vdW-DF2 search for a saddle and its ends in our DFT code, with the learned potential PET-MAD choosing the steps, 4 runs (113 atoms): 870 to 2,826 s each on 16 vCPUs (AMD EPYC, Intel Xeon).", "rev-vdW-DF2 relaxation of a slab in our DFT code (90 atoms): 49 s on 16 vCPUs (AMD EPYC).", "rev-vdW-DF2 single point on a slab in our DFT code, with a search for lower electronic states, 3 runs (90 to 113 atoms): 79 to 846 s each on 16 vCPUs (AMD EPYC, Intel Xeon).", "r²SCAN+rVV10 single point on a slab in our DFT code, with a search for lower electronic states, 2 runs (90 to 113 atoms): 182 to 294 s each on 16 vCPUs (AMD EPYC).", "optB88-vdW single point on a slab in our DFT code, with a search for lower electronic states, 2 runs (90 to 113 atoms): 88 to 248 s each on 16 vCPUs (Intel Xeon).", "RPBE single point on a slab in our DFT code, with a search for lower electronic states, 2 runs (90 to 113 atoms): 86 to 137 s each on 16 vCPUs (AMD EPYC, Intel Xeon).", "searches for saddles and their ends with a learned potential, and not DFT (113 atoms): 30 s on one shared H100.", "rev-vdW-DF2 force constants of an adsorbate by finite differences in our DFT code, 4 runs (113 atoms): 506 to 1,429 s each on 16 vCPUs (AMD EPYC, Intel Xeon)."]}